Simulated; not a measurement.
{"material": "I4/mmm NbPd₃(001) on I4/mcm Mo₂B(001)", "family": "joints between two conductors", "design": {"substrate": "Mo2B", "film": "NbPd3", "fit": 1}, "method": "One abrupt interface between two stoichiometric slabs in vacuum, at 0 K, with the film strained to the substrate. Indices are on the axes of each space group's standard setting. Each crystal was relaxed beforehand in r²SCAN+rVV10 in VASP. The learned potential PET-MAD ranked its faces and endings, and with D3 chose the arrangement, and but for magnetic metals and some other magnets set the film's thinning and inner displacements and each slab's far face, which DFT holds as they are. r²SCAN+rVV10 in our DFT code (PAW, 480 eV, dipole correction) relaxed up to 6 Å on each side of the interface, and the same atoms of each slab alone, for up to three pairs of endings. The values are those of the pair with the highest work of separation less the cost of its two cuts, which is the potential's less what the bare slabs gain in DFT.", "check_against_measurements": {"summary": "The works were compared with published values for 30 pairs. The 6 pairs of solid elements, whose values rest on estimated surface energies, were 0.27 J/m² off (root mean square), but the 24 of a metal on a carbide, nitride or boride, mostly measured as liquid drops and then raised by 28% (the median by which the solid metals' calculated surface energies exceed their liquids' measured surface tensions), were 1.3 J/m² too high on average, and their differences hardly beat predicting none (1.15 against 1.26 J/m²). The work functions of 41 faces, nearly all of elements, were 0.31 eV off, and 0.11 eV too low on average. Works between other compounds, and the distance, are unchecked. About a fifth of the library was added after this comparison: most of its magnets, ordered alloys and semimetals, every crystal of over 24 atoms, and those with Pr, Nd or a noble gas.", "properties": {"work of separation": {"bar": "missed, with an error in a change of 1.18 J/m², against a bar of 0.45 and 1.44 for predicting no change", "least_change_taken_as_resolved": "1.45 J/m²"}, "contact potential": {"bar": "missed, with an error in a change of 0.41 eV, against a bar of 0.30 and 0.82 for predicting no change", "least_change_taken_as_resolved": "0.45 eV"}}}, "warnings": ["Nothing tests how far the two crystals would react in time, or whether this interface could be grown. Other faces, endings or oxygen contents can give very different values."], "substrate": {"formula": "Mo2B", "space_group": "I4/mcm", "lattice_lengths_A": [5.533, 5.533, 4.753], "face": "(001)", "cells_in_the_ending": 1, "outer_planes_before_relaxing": "B, Mo₄ at 1.2 Å, B₂ at 2.4 Å (the cut goes through a plane of B₂, and leaves it partly filled, with B)", "on_the_relaxed_bare_face": "each element's outermost atom lies at a depth of 0.0 Å for B and 0.7 Å for Mo", "bare_work_function_eV": 5.02}, "film": {"formula": "NbPd3", "space_group": "I4/mmm", "lattice_lengths_A": [3.896, 3.896, 7.995], "face": "(001)", "cells_in_the_ending": 1, "outer_planes_before_relaxing": "NbPd, Pd₂ at 2.0 Å", "on_the_relaxed_bare_face": "each element's outermost atom lies at a depth of 0.0 Å for Pd and 0.0 Å for Nb", "note": "The lattice lengths are the unstrained crystal's, and the bare levels the strained film's.", "bare_work_function_eV": 4.76}, "fit": "2 cells of NbPd₃(001) on 1 of Mo₂B(001), with [1-10] along [010], in 30.6 Å² and 54 atoms; the film is strained by +0.4% and +0.4% in the plane and −0.3% along its normal", "values": {"work_of_separation_J_per_m2": 5.35, "shortest_distance_across_A": 2.06, "contact_potential_eV": -0.26}, "standard_errors": {"work_of_separation_J_per_m2": 0.11, "contact_potential_eV": 0.07, "shortest_distance_across_A": 0.15}, "definitions": {"work_of_separation_J_per_m2": "The energy to part the interface into two relaxed slabs, with the film still strained.", "shortest_distance_across_A": "The shortest distance between an atom of the substrate and one of the film.", "contact_potential_eV": "The film's work function less the substrate's, on the bare faces that join.", "standard_errors": "Rough allowances for tied endings, a field in a slab, charge in r²SCAN's bands or a semimetal's gap on the k-mesh. They aren't statistical, and leave out the method's own error."}, "search": ["the learned potential PET-MAD, with D3's dispersion, relaxed 48 placings of 6 pairs of endings, and has a work of separation of 5.64 J/m² for this one", "Mo₂B ends, before relaxing and in one cell of its face, in B, Mo₄ at 1.2 Å, B₂ at 2.4 Å (the cut goes through a plane of B₂, and leaves it partly filled, with B)", "NbPd₃ ends, before relaxing and in one cell of its face, in NbPd, Pd₂ at 2.0 Å"], "other_endings": ["in the same DFT with Mo₂B ending in B₂, Mo₄ at 1.2 Å, B₂ at 2.4 Å, which ranks 0.22 J/m² behind: contact potential −0.39 eV and work of separation 5.14 J/m², with a bare work function of 5.16 eV for Mo₂B and Pd–B nearest across (its joined cell's furthest atom, of Pd, moved 0.59 Å)", "in the same DFT with Mo₂B ending in Mo₄, B₂ at 1.2 Å, Mo₄ at 2.4 Å, which ranks 0.24 J/m² behind: contact potential −0.20 eV and work of separation 5.10 J/m², with a bare work function of 4.96 eV for Mo₂B and Pd–Mo nearest across (its joined cell's furthest atom, of Nb, moved 0.45 Å)", "another pair of endings ties with the first, in this ranking or in the potential's alone, so its values could have come first"], "bonding": "shortest distance across 2.06 Å (Pd–B, the film's atom first); contacts within 1.17 times their covalent radii and 0.7 Å of both atoms' shortest: Pd–B 3.3 per nm² at 2.06 Å, Nb–B 6.5 per nm² at 2.39–2.57 Å, Nb–Mo 16.3 per nm² at 2.64–3.06 Å, Pd–Mo 16.3 per nm² at 2.70–2.97 Å", "structure": {"cell_A": [[5.533, 0.0, 0.0], [0.0, 5.533, 0.0], [0.0, 0.0, 35.84]], "symbols": "B Mo Mo Mo Mo B B Mo Mo Mo Mo B B Mo Mo Mo Mo B B Mo Mo Mo Mo B B Mo Mo Mo Mo B Pd Pd Nb Pd Pd Pd Nb Pd Pd Pd Nb Pd Pd Pd Nb Pd Pd Pd Nb Pd Pd Pd Nb Pd", "substrate_atoms": 30, "positions_from_the_learned_potential_A": [[2.77, 2.76, 6.75], [1.79, 0.94, 7.46], [3.74, 4.59, 7.46], [4.59, 1.79, 7.46], [0.94, 3.74, 7.46], [5.53, 5.53, 8.65], [2.77, 2.77, 8.53], [4.57, 3.7, 9.77], [0.96, 1.84, 9.78], [1.83, 4.57, 9.77], [3.7, 0.96, 9.78], [2.77, 2.77, 11.04], [0.0, 5.53, 10.92], [1.83, 0.94, 12.16], [3.71, 4.59, 12.16], [4.59, 1.83, 12.16], [0.94, 3.71, 12.16], [0.0, 0.0, 13.48], [2.77, 2.76, 13.22], [4.57, 3.65, 14.52], [0.99, 1.86, 14.54], [1.87, 4.56, 14.53], [3.67, 0.97, 14.55], [2.75, 2.73, 15.87], [0.01, 0.01, 15.52], [1.72, 0.88, 16.95], [3.78, 4.56, 16.81], [4.6, 1.7, 16.89], [0.9, 3.78, 16.84], [2.67, 2.82, 17.67], [4.44, 0.67, 29.09], [1.68, 0.67, 29.09], [0.3, 2.06, 27.25], [0.29, 4.82, 27.23], [1.68, 0.67, 25.23], [4.44, 0.67, 25.23], [0.28, 4.81, 23.26], [0.29, 2.07, 23.25], [4.46, 0.65, 21.39], [1.64, 0.66, 21.27], [0.56, 2.34, 19.16], [5.42, 5.26, 18.94], [1.68, 3.44, 29.09], [4.44, 3.44, 29.09], [3.06, 4.82, 27.25], [3.06, 2.05, 27.23], [4.44, 3.44, 25.23], [1.68, 3.44, 25.23], [3.08, 2.05, 23.23], [3.06, 4.81, 23.25], [1.68, 3.43, 21.34], [4.46, 3.46, 21.2], [2.67, 4.67, 19.2], [3.29, 1.76, 19.31]], "relaxed_positions_A": [[2.77, 2.76, 6.75], [1.79, 0.94, 7.46], [3.74, 4.59, 7.46], [4.59, 1.79, 7.46], [0.94, 3.74, 7.46], [5.53, 5.53, 8.65], [2.77, 2.77, 8.53], [4.57, 3.7, 9.77], [0.96, 1.84, 9.78], [1.83, 4.57, 9.77], [3.7, 0.96, 9.78], [2.77, 2.77, 11.04], [0.0, 5.53, 10.92], [1.83, 0.94, 12.16], [3.71, 4.59, 12.16], [4.59, 1.83, 12.16], [0.94, 3.71, 12.16], [0.0, 0.01, 13.44], [2.77, 2.76, 13.26], [4.57, 3.68, 14.52], [0.97, 1.86, 14.55], [1.86, 4.58, 14.53], [3.69, 0.98, 14.55], [2.73, 2.72, 15.88], [0.01, 0.04, 15.58], [1.75, 0.86, 16.98], [3.77, 4.56, 16.83], [4.59, 1.72, 16.93], [0.89, 3.75, 16.85], [2.64, 2.82, 17.73], [4.48, 0.64, 29.12], [1.71, 0.64, 29.12], [0.33, 2.02, 27.28], [0.33, 4.79, 27.26], [1.71, 0.64, 25.26], [4.48, 0.64, 25.26], [0.32, 4.8, 23.3], [0.33, 2.04, 23.3], [4.5, 0.61, 21.41], [1.67, 0.62, 21.31], [0.59, 2.34, 19.21], [5.46, 5.26, 18.96], [1.72, 3.41, 29.12], [4.48, 3.41, 29.12], [3.1, 4.79, 27.28], [3.1, 2.02, 27.26], [4.48, 3.41, 25.26], [1.71, 3.4, 25.26], [3.12, 2.0, 23.26], [3.09, 4.78, 23.29], [1.72, 3.39, 21.37], [4.51, 3.42, 21.25], [2.77, 4.64, 19.27], [3.35, 1.73, 19.32]], "largest_force_eV_per_A": 0.035}, "run_times": ["structure search with the learned potential PET-MAD and D3 (54 atoms): 140 s on 16 vCPUs (Intel Xeon).", "r²SCAN+rVV10 relaxation of a slab in our DFT code, 7 runs (24 to 54 atoms): 25 to 125 s each on 16 vCPUs (AMD EPYC, Intel Xeon).", "r²SCAN+rVV10 single point of a slab in our DFT code, 7 runs (24 to 54 atoms): 25 to 92 s each on 16 vCPUs (AMD EPYC)."]}